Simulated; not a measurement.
{"formula": "K2PbP4O12", "space_group": "I-4", "property": "refractive index and optical absorption", "method": {"name": "r²SCAN with spin–orbit coupling, by independent particles, with the shift that would give HSE06's gap without the coupling, and without excitons, local fields or phonons", "program": "dft", "known_error": "In our tests it missed 15 measured gaps of compounds of Tl, Pb or Bi by 0.4 eV on average, mostly too low, and eight refractive indices were 4% too high."}, "notes": ["Each transition is smeared by 0.1 eV, which limits how well an onset is placed.", "The remaining notes are on the crystal's structure and ground state.", "The gap in r²SCAN is typically 20 to 30% too narrow, by our tests.", "With spin–orbit coupling a gap in r²SCAN is usually too narrow, so it needn't be nearer the real one than the gap without."], "caution": "The crystal's structure or ground state is in some doubt; see the notes after the results.", "values": {"refractive_index_at_long_wavelengths": 1.64, "electronic_permittivity": 2.68, "refractive_index_at_589_nm": 1.66, "refractive_index_at_589_nm_by_polarisation": {"across c": 1.65, "along c": 1.67}, "birefringence_at_long_wavelengths": 0.021, "birefringence_at_589_nm": 0.023, "abbe_number": 49, "onset_of_direct_absorption_at_1_per_μm_eV": 5.65, "onset_above_band_gap_eV": 0.03, "onset_of_direct_absorption_at_10_per_μm_eV": 5.86, "direct_absorption_at_589_nm_per_μm": 0, "efficiency_of_an_ideal_solar_cell_0.5_μm_thick_by_direct_absorption_percent": 0.0}, "structure": {"cell": {"a": 7.423, "c": 10.276}, "sites": [["K", "4e", 0, 0, 0.1729], ["Pb", "2c", 0, 0.5, 0.25], ["P", "8g", 0.1577, 0.2214, 0.5351], ["O", "8g", 0.0557, 0.8019, 0.562], ["O", "8g", 0.1105, 0.6959, 0.0381], ["O", "8g", 0.1919, 0.7578, 0.3348]], "relaxed_in": "r²SCAN", "starting_structure": "a calculated one from the Materials Cloud three-dimensional crystals database, as copied in the data set Massive Atomic Diversity"}, "ground_state": {"method": "r²SCAN", "program": "dft", "energy_above_hull_meV_per_atom": 0, "magnetic_order": "none"}, "notes_on_the_results": {"notes": ["Every transition is moved up by 0.84 eV, which without the coupling would make the least direct gap 6.82 eV, as in HSE06. The coupling narrows r²SCAN's least direct gap by 1.17 eV, to 4.82 eV, which the shift makes 5.65 eV. It narrows r²SCAN's band gap by 1.02 eV, and the same change turns the 6.65 eV in HSE06 into 5.63 eV.", "Up to 13 eV, the mean ε₂, smoothed, has 5 peaks, of which the lowest in energy and the most prominent are 1.7 at 6.1 eV, 1.7 at 7.5 eV, 1.7 at 9.0 eV and 3.1 at 11.1 eV.", "Without the coupling, by the same functional and shift, absorption would reach 1 per μm at 6.82 eV, which is 0.17 eV above its band gap of 6.65 eV; the index at 589 nm would be 1.65; the Abbe number would be 55.0; a film's efficiency would be 0.0%.", "The remaining notes are on the crystal's structure and ground state.", "Learned potentials relaxed some other structures of this formula and put them higher, and DFT didn't calculate them, so one may still be lower."]}, "run_times": {"this_property": ["HSE06 single point with band energies (19 atoms, 16 k-points, bands at 3 k-points): 21 s on 16 vCPUs (AMD EPYC).", "r²SCAN+SOC single point with band energies (19 atoms, 3×3×3 k-mesh, with a search for the band edges over many further k-points): 14 s on 16 vCPUs (AMD EPYC).", "r²SCAN+SOC single point with independent-particle optics (19 atoms, 75 k-points, 2,025-point k-mesh for the optics, 128 empty bands): 76 min on 16 vCPUs (AMD EPYC).", "r²SCAN single point with independent-particle optics (19 atoms, 75 k-points, 2,025-point k-mesh for the optics, 64 empty bands): 3.7 min on 16 vCPUs (AMD EPYC).", "r²SCAN single point with independent-particle optics (19 atoms, 4×4×4 k-mesh, 64 empty bands): 3.7 min on 4 vCPUs (AMD EPYC).", "Together these used 22 vCPU-hours."]}}